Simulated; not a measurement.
{"material": "amorphous La₀.₈Al₀.₂O₁.₅ on 4H-SiC", "family": "amorphous insulators on GaN and silicon carbide", "design": {"channel": "4H-SiC", "host": "La", "guest": "Al", "share": 0.2, "nitrogen": 0}, "what": "one periodic stack of amorphous La₀.₈Al₀.₂O₁.₅ and 4H-SiC(0001), with two interfaces", "formula": "Al7La29C120H24O66Si120", "method": "Quenched from the melt with the learned potential PET-MAD, and partly relaxed in r²SCAN with the channel's inner planes held. The barriers use this stack's line-up, HSE06 edges for the channel, and dielectric-dependent PBE0 edges for the vibrating glass. The channel is two mirrored halves, whose backs are capped with hydrogen and face each other across a gap.", "check_against_measurements": {"summary": "Barriers for holes were compared with 18 photoemission values from three groups, mostly of simple oxides on GaN. A change of insulator within one group's values was 0.63 eV off, against 1.03 eV for predicting no change, but among the metal oxides alone it was hardly better than predicting no change. Barriers for electrons failed the same check (1.6 eV off, no better than no change), and oxynitrides, the interface's own dipole and the other properties are unchecked.", "properties": {"barrier for holes": {"bar": "missed, with an error in a change of 0.63 eV, where 0.5 was allowed and predicting no change gives 1.03", "least_change_taken_as_resolved": "0.65 eV"}}, "failed": {"barrier for electrons": "an error in a change of 1.63 eV, against a bar of 0.50 and 1.60 for predicting no change"}}, "known_limit": "Against 12 measured cases on GaN and SiC, ten of this method's conduction edges were within about 0.8 eV, as often high as low. MgO's was about 3 eV too low, and that of an oxide of Al and Ti 1.5 eV too high. So a change in the barrier for electrons between insulators was no better than predicting none.", "caveats": ["By our own rule, a cell is partly crystallised if its cations' strongest Bragg peak is over half a perfect crystal's. Glassy ones have 0.15 to 0.4 of it, and some lie between.", "The hybrid's gaps of these glasses can miss those of real films by about 2 eV either way. Silica's is 9.9 eV against a measured 8.9 (Afanas'ev and Stesmans, 2000), and MgO's barriers on GaN are 2.3 eV for holes and 0.1 for electrons, against a measured 1.2 and 2.8 (Supardan and colleagues, 2019)."], "quench_ps": 13.8, "partly_crystallised": false, "strongest_bragg_peak_of_the_cations": 0.261, "barriers_ev": {"electrons": 0.484, "holes": 1.867}, "r2scan_gap_at_one_k_point_ev": 1.818, "largest_force_left_ev_angstrom": 0.549, "structure_from_learned_potential": {"lattice_angstrom": [[9.228, 5.328, 0.0], [-9.228, 5.328, 0.0], [0.0, 0.0, 46.589]], "sites_fractional": [["Si", 0.0029, 0.501, 0.5892], ["Si", 0.1614, 0.8307, 0.5891], ["Si", 0.9985, 0.0006, 0.5852], ["Si", 0.1652, 0.3333, 0.5869], ["Si", 0.3337, 0.6714, 0.5886], ["Si", 0.3276, 0.1608, 0.5888], ["Si", 0.4978, 0.5018, 0.5903], ["Si", 0.6671, 0.8374, 0.5872], ["Si", 0.503, 0.0026, 0.5886], ["Si", 0.6683, 0.3346, 0.5903], ["Si", 0.8279, 0.6691, 0.5893], ["Si", 0.8371, 0.168, 0.5883], ["C", 0.166, 0.6676, 0.5747], ["C", 0.3317, 0.9972, 0.5752], ["C", 0.1667, 0.1671, 0.5737], ["C", 0.3333, 0.5023, 0.5752], ["C", 0.5, 0.8359, 0.5743], ["C", 0.4982, 0.3327, 0.5766], ["C", 0.6629, 0.6666, 0.5748], ["C", 0.8333, 0.0018, 0.5733], ["C", 0.6691, 0.1692, 0.5753], ["C", 0.8339, 0.5026, 0.5761], ["C", 0.9969, 0.8322, 0.5747], ["C", 1.0, 0.3348, 0.5741], ["Si", 0.1665, 0.6668, 0.5345], ["Si", 0.3332, 0.9993, 0.5346], ["Si", 0.1666, 0.1664, 0.5336], ["Si", 0.3338, 0.5008, 0.5346], ["Si", 0.4996, 0.8337, 0.5342], ["Si", 0.4998, 0.3334, 0.5352], ["Si", 0.6656, 0.666, 0.5345], ["Si", 0.8336, 0.0004, 0.5335], ["Si", 0.6671, 0.1674, 0.5347], ["Si", 0.8333, 0.5004, 0.5351], ["Si", 0.9993, 0.8329, 0.5341], ["Si", 0.9997, 0.3339, 0.5341], ["C", 0.1667, 0.5, 0.5208], ["C", 0.3333, 0.8333, 0.5208], ["C", 0.1667, 1.0, 0.5208], ["C", 0.3333, 0.3333, 0.5208], ["C", 0.5, 0.6667, 0.5208], ["C", 0.5, 0.1667, 0.5208], ["C", 0.6667, 0.5, 0.5208], ["C", 0.8333, 0.8333, 0.5208], ["C", 0.6667, 1.0, 0.5208], ["C", 0.8333, 0.3333, 0.5208], ["C", 0.0, 0.6667, 0.5208], ["C", 0.0, 0.1667, 0.5208], ["Si", 0.1667, 0.5, 0.4801], ["Si", 0.3333, 0.8333, 0.4801], ["Si", 0.1667, 1.0, 0.4801], ["Si", 0.3333, 0.3333, 0.4801], ["Si", 0.5, 0.6667, 0.4801], ["Si", 0.5, 0.1667, 0.4801], ["Si", 0.6667, 0.5, 0.4801], ["Si", 0.8333, 0.8333, 0.4801], ["Si", 0.6667, 1.0, 0.4801], ["Si", 0.8333, 0.3333, 0.4801], ["Si", 0.0, 0.6667, 0.4801], ["Si", 0.0, 0.1667, 0.4801], ["C", 0.1667, 0.6667, 0.4666], ["C", 0.3333, 0.0, 0.4666], ["C", 0.1667, 0.1667, 0.4666], ["C", 0.3333, 0.5, 0.4666], ["C", 0.5, 0.8333, 0.4666], ["C", 0.5, 0.3333, 0.4666], ["C", 0.6667, 0.6667, 0.4666], ["C", 0.8333, 0.0, 0.4666], ["C", 0.6667, 0.1667, 0.4666], ["C", 0.8333, 0.5, 0.4666], ["C", 0.0, 0.8333, 0.4666], ["C", 0.0, 0.3333, 0.4666], ["Si", 0.1667, 0.6667, 0.4261], ["Si", 0.3333, 0.0, 0.4261], ["Si", 0.1667, 0.1667, 0.4261], ["Si", 0.3333, 0.5, 0.4261], ["Si", 0.5, 0.8333, 0.4261], ["Si", 0.5, 0.3333, 0.4261], ["Si", 0.6667, 0.6667, 0.4261], ["Si", 0.8333, 0.0, 0.4261], ["Si", 0.6667, 0.1667, 0.4261], ["Si", 0.8333, 0.5, 0.4261], ["Si", 0.0, 0.8333, 0.4261], ["Si", 0.0, 0.3333, 0.4261], ["C", 1.0, 0.5, 0.4127], ["C", 0.1667, 0.8333, 0.4127], ["C", 0.0, 0.0, 0.4127], ["C", 0.1667, 0.3333, 0.4127], ["C", 0.3333, 0.6667, 0.4127], ["C", 0.3333, 0.1667, 0.4127], ["C", 0.5, 0.5, 0.4127], ["C", 0.6667, 0.8333, 0.4127], ["C", 0.5, 1.0, 0.4127], ["C", 0.6667, 0.3333, 0.4127], ["C", 0.8333, 0.6667, 0.4127], ["C", 0.8333, 0.1667, 0.4127], ["Si", 1.0, 0.5, 0.372], ["Si", 0.1667, 0.8333, 0.372], ["Si", 0.0, 0.0, 0.372], ["Si", 0.1667, 0.3333, 0.372], ["Si", 0.3333, 0.6667, 0.372], ["Si", 0.3333, 0.1667, 0.372], ["Si", 0.5, 0.5, 0.372], ["Si", 0.6667, 0.8333, 0.372], ["Si", 0.5, 1.0, 0.372], ["Si", 0.6667, 0.3333, 0.372], ["Si", 0.8333, 0.6667, 0.372], ["Si", 0.8333, 0.1667, 0.372], ["C", 0.1667, 0.6667, 0.3585], ["C", 0.3333, 0.0, 0.3585], ["C", 0.1667, 0.1667, 0.3585], ["C", 0.3333, 0.5, 0.3585], ["C", 0.5, 0.8333, 0.3585], ["C", 0.5, 0.3333, 0.3585], ["C", 0.6667, 0.6667, 0.3585], ["C", 0.8333, 0.0, 0.3585], ["C", 0.6667, 0.1667, 0.3585], ["C", 0.8333, 0.5, 0.3585], ["C", 0.0, 0.8333, 0.3585], ["C", 0.0, 0.3333, 0.3585], ["H", 0.1667, 0.6667, 0.3355], ["H", 0.3333, 0.0, 0.3355], ["H", 0.1667, 0.1667, 0.3355], ["H", 0.3333, 0.5, 0.3355], ["H", 0.5, 0.8333, 0.3355], ["H", 0.5, 0.3333, 0.3355], ["H", 0.6667, 0.6667, 0.3355], ["H", 0.8333, 0.0, 0.3355], ["H", 0.6667, 0.1667, 0.3355], ["H", 0.8333, 0.5, 0.3355], ["H", 0.0, 0.8333, 0.3355], ["H", 0.0, 0.3333, 0.3355], ["Si", 0.9975, 0.5006, 0.9973], ["Si", 0.1731, 0.8408, 0.9985], ["Si", 0.9997, 0.9971, 0.0006], ["Si", 0.16, 0.3306, 0.9992], ["Si", 0.3321, 0.6635, 0.0002], ["Si", 0.3314, 0.1735, 0.0004], ["Si", 0.505, 0.5016, 0.9994], ["Si", 0.6641, 0.8315, 0.0022], ["Si", 0.5018, 0.001, 0.0026], ["Si", 0.6635, 0.3303, 0.9985], ["Si", 0.8377, 0.6695, 0.9989], ["Si", 0.8314, 0.1667, 0.003], ["C", 0.1663, 0.6676, 0.0117], ["C", 0.3359, 0.0058, 0.0135], ["C", 0.1628, 0.1668, 0.0136], ["C", 0.3327, 0.4972, 0.0124], ["C", 0.4973, 0.8305, 0.0144], ["C", 0.5013, 0.3353, 0.0135], ["C", 0.6691, 0.6681, 0.0133], ["C", 0.8319, 0.9979, 0.0145], ["C", 0.6659, 0.168, 0.0145], ["C", 0.8316, 0.4987, 0.0121], ["C", 0.0041, 0.8339, 0.0133], ["C", 0.9983, 0.336, 0.0134], ["Si", 0.166, 0.6666, 0.0533], ["Si", 0.3333, 0.0011, 0.0541], ["Si", 0.166, 0.1668, 0.0541], ["Si", 0.3331, 0.4992, 0.0536], ["Si", 0.4992, 0.8324, 0.0548], ["Si", 0.5006, 0.3339, 0.0539], ["Si", 0.6673, 0.6666, 0.0541], ["Si", 0.8333, 0.9993, 0.0547], ["Si", 0.6665, 0.1677, 0.0547], ["Si", 0.8331, 0.4996, 0.0532], ["Si", 0.001, 0.8332, 0.0538], ["Si", 0.0001, 0.3346, 0.054], ["C", 0.1667, 0.5, 0.0674], ["C", 0.3333, 0.8333, 0.0674], ["C", 0.1667, 1.0, 0.0674], ["C", 0.3333, 0.3333, 0.0674], ["C", 0.5, 0.6667, 0.0674], ["C", 0.5, 0.1667, 0.0674], ["C", 0.6667, 0.5, 0.0674], ["C", 0.8333, 0.8333, 0.0674], ["C", 0.6667, 1.0, 0.0674], ["C", 0.8333, 0.3333, 0.0674], ["C", 0.0, 0.6667, 0.0674], ["C", 0.0, 0.1667, 0.0674], ["Si", 0.1667, 0.5, 0.1081], ["Si", 0.3333, 0.8333, 0.1081], ["Si", 0.1667, 1.0, 0.1081], ["Si", 0.3333, 0.3333, 0.1081], ["Si", 0.5, 0.6667, 0.1081], ["Si", 0.5, 0.1667, 0.1081], ["Si", 0.6667, 0.5, 0.1081], ["Si", 0.8333, 0.8333, 0.1081], ["Si", 0.6667, 1.0, 0.1081], ["Si", 0.8333, 0.3333, 0.1081], ["Si", 0.0, 0.6667, 0.1081], ["Si", 0.0, 0.1667, 0.1081], ["C", 0.1667, 0.6667, 0.1216], ["C", 0.3333, 0.0, 0.1216], ["C", 0.1667, 0.1667, 0.1216], ["C", 0.3333, 0.5, 0.1216], ["C", 0.5, 0.8333, 0.1216], ["C", 0.5, 0.3333, 0.1216], ["C", 0.6667, 0.6667, 0.1216], ["C", 0.8333, 0.0, 0.1216], ["C", 0.6667, 0.1667, 0.1216], ["C", 0.8333, 0.5, 0.1216], ["C", 0.0, 0.8333, 0.1216], ["C", 0.0, 0.3333, 0.1216], ["Si", 0.1667, 0.6667, 0.1621], ["Si", 0.3333, 0.0, 0.1621], ["Si", 0.1667, 0.1667, 0.1621], ["Si", 0.3333, 0.5, 0.1621], ["Si", 0.5, 0.8333, 0.1621], ["Si", 0.5, 0.3333, 0.1621], ["Si", 0.6667, 0.6667, 0.1621], ["Si", 0.8333, 0.0, 0.1621], ["Si", 0.6667, 0.1667, 0.1621], ["Si", 0.8333, 0.5, 0.1621], ["Si", 0.0, 0.8333, 0.1621], ["Si", 0.0, 0.3333, 0.1621], ["C", 1.0, 0.5, 0.1755], ["C", 0.1667, 0.8333, 0.1755], ["C", 0.0, 0.0, 0.1755], ["C", 0.1667, 0.3333, 0.1755], ["C", 0.3333, 0.6667, 0.1755], ["C", 0.3333, 0.1667, 0.1755], ["C", 0.5, 0.5, 0.1755], ["C", 0.6667, 0.8333, 0.1755], ["C", 0.5, 1.0, 0.1755], ["C", 0.6667, 0.3333, 0.1755], ["C", 0.8333, 0.6667, 0.1755], ["C", 0.8333, 0.1667, 0.1755], ["Si", 1.0, 0.5, 0.2162], ["Si", 0.1667, 0.8333, 0.2162], ["Si", 0.0, 0.0, 0.2162], ["Si", 0.1667, 0.3333, 0.2162], ["Si", 0.3333, 0.6667, 0.2162], ["Si", 0.3333, 0.1667, 0.2162], ["Si", 0.5, 0.5, 0.2162], ["Si", 0.6667, 0.8333, 0.2162], ["Si", 0.5, 1.0, 0.2162], ["Si", 0.6667, 0.3333, 0.2162], ["Si", 0.8333, 0.6667, 0.2162], ["Si", 0.8333, 0.1667, 0.2162], ["C", 0.1667, 0.6667, 0.2297], ["C", 0.3333, 0.0, 0.2297], ["C", 0.1667, 0.1667, 0.2297], ["C", 0.3333, 0.5, 0.2297], ["C", 0.5, 0.8333, 0.2297], ["C", 0.5, 0.3333, 0.2297], ["C", 0.6667, 0.6667, 0.2297], ["C", 0.8333, 0.0, 0.2297], ["C", 0.6667, 0.1667, 0.2297], ["C", 0.8333, 0.5, 0.2297], ["C", 0.0, 0.8333, 0.2297], ["C", 0.0, 0.3333, 0.2297], ["H", 0.1667, 0.6667, 0.2527], ["H", 0.3333, 0.0, 0.2527], ["H", 0.1667, 0.1667, 0.2527], ["H", 0.3333, 0.5, 0.2527], ["H", 0.5, 0.8333, 0.2527], ["H", 0.5, 0.3333, 0.2527], ["H", 0.6667, 0.6667, 0.2527], ["H", 0.8333, 0.0, 0.2527], ["H", 0.6667, 0.1667, 0.2527], ["H", 0.8333, 0.5, 0.2527], ["H", 0.0, 0.8333, 0.2527], ["H", 0.0, 0.3333, 0.2527], ["O", 0.5316, 0.3889, 0.7598], ["O", 0.2038, 0.747, 0.8685], ["La", 0.3764, 0.2471, 0.7965], ["La", 0.4471, 0.2986, 0.6569], ["O", 0.2426, 0.0344, 0.8968], ["La", 0.577, 0.2561, 0.7257], ["O", 0.9967, 0.4996, 0.9619], ["O", 0.1844, 0.2648, 0.8916], ["O", 0.1521, 0.2244, 0.7998], ["O", 0.4032, 0.0579, 0.7591], ["O", 0.751, 0.475, 0.8437], ["La", 0.0196, 0.1249, 0.6526], ["O", 0.1719, 0.7593, 0.7589], ["O", 0.014, 0.5007, 0.6241], ["La", 0.3276, 0.8758, 0.6549], ["O", 0.8238, 0.1488, 0.968], ["O", 0.678, 0.8554, 0.6214], ["O", 0.6739, 0.3359, 0.6254], ["O", 0.0195, 0.5522, 0.8061], ["O", 0.9698, 0.3057, 0.676], ["La", 0.7651, 0.9688, 0.7247], ["Al", 0.4956, 0.8367, 0.9501], ["O", 0.147, 0.3303, 0.9642], ["La", 0.9677, 0.9768, 0.7862], ["La", 0.4255, 0.1082, 0.936], ["O", 0.4325, 0.8478, 0.9166], ["O", 0.5301, 0.4821, 0.8124], ["O", 0.4175, 0.7115, 0.6827], ["Al", 0.7655, 0.9463, 0.8399], ["O", 0.7868, 0.7297, 0.7708], ["La", 0.3313, 0.4393, 0.9335], ["O", 0.6509, 0.3117, 0.9633], ["O", 0.4964, 0.5065, 0.6258], ["O", 0.5097, 0.9906, 0.9673], ["O", 0.8174, 0.6767, 0.6242], ["La", 0.9331, 0.6983, 0.7279], ["La", 0.539, 0.9893, 0.7916], ["O", 0.8316, 0.4494, 0.7448], ["O", 0.8254, 0.7202, 0.6887], ["O", 0.693, 0.6885, 0.8999], ["La", 0.882, 0.5586, 0.6565], ["O", 0.5471, 0.8349, 0.75], ["La", 0.4446, 0.7967, 0.8657], ["Al", 0.2169, 0.94, 0.7627], ["O", 0.7968, 0.0413, 0.8068], ["O", 0.451, 0.0901, 0.681], ["La", 0.9228, 0.8894, 0.8984], ["La", 0.7246, 0.5171, 0.9293], ["La", 0.2089, 0.9409, 0.8476], ["La", 0.7529, 0.4858, 0.7913], ["La", 0.974, 0.5399, 0.8623], ["O", 0.1759, 0.5104, 0.7594], ["La", 0.9665, 0.3546, 0.7242], ["La", 0.1539, 0.7029, 0.927], ["La", 0.5808, 0.5446, 0.8597], ["O", 0.9195, 0.927, 0.8483], ["La", 0.643, 0.7266, 0.6588], ["O", 0.9781, 0.9876, 0.9657], ["Al", 0.1781, 0.6392, 0.7852], ["O", 0.659, 0.8461, 0.9649], ["O", 0.3606, 0.5382, 0.8692], ["O", 0.6472, 0.2358, 0.8046], ["O", 0.3875, 0.2194, 0.8508], ["O", 0.3054, 0.1416, 0.6234], ["O", 0.1599, 0.3229, 0.6215], ["O", 0.8436, 0.6751, 0.9644], ["O", 0.5108, 0.0087, 0.6237], ["O", 0.1844, 0.9712, 0.7986], ["Al", 0.3151, 0.216, 0.8849], ["O", 0.936, 0.1532, 0.7529], ["O", 0.6168, 0.7672, 0.8323], ["O", 0.1461, 0.8217, 0.6239], ["O", 0.0406, 0.3641, 0.8496], ["O", 0.7851, 0.9827, 0.6765], ["O", 0.1297, 0.4823, 0.9047], ["O", 0.1965, 0.8627, 0.9638], ["O", 0.3506, 0.6729, 0.9641], ["O", 0.4654, 0.3316, 0.9071], ["O", 0.5189, 0.5086, 0.9644], ["O", 0.9563, 0.6816, 0.9029], ["La", 0.2071, 0.4917, 0.657], ["La", 0.5356, 0.6567, 0.7855], ["O", 0.2416, 0.2994, 0.675], ["O", 0.6865, 0.3834, 0.6828], ["O", 0.8506, 0.1634, 0.6228], ["La", 0.7055, 0.1633, 0.6609], ["Al", 0.1783, 0.4084, 0.8744], ["Al", 0.8302, 0.9982, 0.9542], ["O", 0.6853, 0.0186, 0.8623], ["O", 0.8499, 0.0405, 0.9185], ["O", 0.4352, 0.9843, 0.8372], ["O", 0.0988, 0.6319, 0.6969], ["La", 0.9968, 0.3016, 0.8001], ["O", 0.0759, 0.9425, 0.7438], ["O", 0.3354, 0.6821, 0.6234], ["O", 0.3266, 0.1894, 0.9656], ["La", 0.3193, 0.71, 0.7255], ["La", 0.9174, 0.2926, 0.9265], ["La", 0.6309, 0.2099, 0.8555], ["O", 0.723, 0.1549, 0.7165], ["O", 0.3537, 0.7285, 0.7999], ["O", 0.7825, 0.3495, 0.897]]}, "structure_after_r2scan": {"lattice_angstrom": [[9.228, 5.328, 0.0], [-9.228, 5.328, 0.0], [0.0, 0.0, 46.589]], "sites_fractional": [["Si", 0.0041, 0.5012, 0.5892], ["Si", 0.1643, 0.8305, 0.5893], ["Si", 0.9988, 0.9994, 0.579], ["Si", 0.1666, 0.3369, 0.5872], ["Si", 0.3348, 0.672, 0.5883], ["Si", 0.3281, 0.1599, 0.5893], ["Si", 0.4988, 0.5029, 0.5903], ["Si", 0.6661, 0.8352, 0.5869], ["Si", 0.5051, 0.0027, 0.5884], ["Si", 0.6703, 0.3343, 0.5901], ["Si", 0.8275, 0.6676, 0.5893], ["Si", 0.8403, 0.1692, 0.5879], ["C", 0.1666, 0.6678, 0.5746], ["C", 0.333, 0.9979, 0.5755], ["C", 0.1668, 0.1677, 0.5742], ["C", 0.3344, 0.5029, 0.5752], ["C", 0.501, 0.836, 0.5741], ["C", 0.4984, 0.3321, 0.5771], ["C", 0.664, 0.6665, 0.5747], ["C", 0.8334, 0.0008, 0.573], ["C", 0.6713, 0.1693, 0.5752], ["C", 0.835, 0.503, 0.5761], ["C", 0.9984, 0.8317, 0.5749], ["C", 0.0015, 0.3357, 0.5739], ["Si", 0.1669, 0.6669, 0.5345], ["Si", 0.3339, 0.9993, 0.5348], ["Si", 0.1673, 0.1675, 0.5331], ["Si", 0.3339, 0.5013, 0.5346], ["Si", 0.4995, 0.8333, 0.5341], ["Si", 0.5001, 0.3331, 0.5355], ["Si", 0.6652, 0.6654, 0.5345], ["Si", 0.8326, 0.0001, 0.5327], ["Si", 0.6677, 0.1677, 0.5347], ["Si", 0.8332, 0.5001, 0.5351], ["Si", 0.9996, 0.8318, 0.5335], ["Si", 0.0001, 0.3346, 0.5341], ["C", 0.1667, 0.5, 0.5208], ["C", 0.3333, 0.8333, 0.5208], ["C", 0.1667, 1.0, 0.5208], ["C", 0.3333, 0.3333, 0.5208], ["C", 0.5, 0.6667, 0.5208], ["C", 0.5, 0.1667, 0.5208], ["C", 0.6667, 0.5, 0.5208], ["C", 0.8333, 0.8333, 0.5208], ["C", 0.6667, 1.0, 0.5208], ["C", 0.8333, 0.3333, 0.5208], ["C", 0.0, 0.6667, 0.5208], ["C", 0.0, 0.1667, 0.5208], ["Si", 0.1667, 0.5, 0.4801], ["Si", 0.3333, 0.8333, 0.4801], ["Si", 0.1667, 1.0, 0.4801], ["Si", 0.3333, 0.3333, 0.4801], ["Si", 0.5, 0.6667, 0.4801], ["Si", 0.5, 0.1667, 0.4801], ["Si", 0.6667, 0.5, 0.4801], ["Si", 0.8333, 0.8333, 0.4801], ["Si", 0.6667, 1.0, 0.4801], ["Si", 0.8333, 0.3333, 0.4801], ["Si", 0.0, 0.6667, 0.4801], ["Si", 0.0, 0.1667, 0.4801], ["C", 0.1667, 0.6667, 0.4666], ["C", 0.3333, 0.0, 0.4666], ["C", 0.1667, 0.1667, 0.4666], ["C", 0.3333, 0.5, 0.4666], ["C", 0.5, 0.8333, 0.4666], ["C", 0.5, 0.3333, 0.4666], ["C", 0.6667, 0.6667, 0.4666], ["C", 0.8333, 0.0, 0.4666], ["C", 0.6667, 0.1667, 0.4666], ["C", 0.8333, 0.5, 0.4666], ["C", 0.0, 0.8333, 0.4666], ["C", 0.0, 0.3333, 0.4666], ["Si", 0.1667, 0.6667, 0.4261], ["Si", 0.3333, 0.0, 0.4261], ["Si", 0.1667, 0.1667, 0.4261], ["Si", 0.3333, 0.5, 0.4261], ["Si", 0.5, 0.8333, 0.4261], ["Si", 0.5, 0.3333, 0.4261], ["Si", 0.6667, 0.6667, 0.4261], ["Si", 0.8333, 0.0, 0.4261], ["Si", 0.6667, 0.1667, 0.4261], ["Si", 0.8333, 0.5, 0.4261], ["Si", 0.0, 0.8333, 0.4261], ["Si", 0.0, 0.3333, 0.4261], ["C", 1.0, 0.5, 0.4127], ["C", 0.1667, 0.8333, 0.4127], ["C", 0.0, 0.0, 0.4127], ["C", 0.1667, 0.3333, 0.4127], ["C", 0.3333, 0.6667, 0.4127], ["C", 0.3333, 0.1667, 0.4127], ["C", 0.5, 0.5, 0.4127], ["C", 0.6667, 0.8333, 0.4127], ["C", 0.5, 1.0, 0.4127], ["C", 0.6667, 0.3333, 0.4127], ["C", 0.8333, 0.6667, 0.4127], ["C", 0.8333, 0.1667, 0.4127], ["Si", 1.0, 0.5, 0.372], ["Si", 0.1667, 0.8333, 0.372], ["Si", 0.0, 0.0, 0.372], ["Si", 0.1667, 0.3333, 0.372], ["Si", 0.3333, 0.6667, 0.372], ["Si", 0.3333, 0.1667, 0.372], ["Si", 0.5, 0.5, 0.372], ["Si", 0.6667, 0.8333, 0.372], ["Si", 0.5, 1.0, 0.372], ["Si", 0.6667, 0.3333, 0.372], ["Si", 0.8333, 0.6667, 0.372], ["Si", 0.8333, 0.1667, 0.372], ["C", 0.1667, 0.6667, 0.3585], ["C", 0.3333, 0.0, 0.3585], ["C", 0.1667, 0.1667, 0.3585], ["C", 0.3333, 0.5, 0.3585], ["C", 0.5, 0.8333, 0.3585], ["C", 0.5, 0.3333, 0.3585], ["C", 0.6667, 0.6667, 0.3585], ["C", 0.8333, 0.0, 0.3585], ["C", 0.6667, 0.1667, 0.3585], ["C", 0.8333, 0.5, 0.3585], ["C", 0.0, 0.8333, 0.3585], ["C", 0.0, 0.3333, 0.3585], ["H", 0.1667, 0.6667, 0.3355], ["H", 0.3333, 0.0, 0.3355], ["H", 0.1667, 0.1667, 0.3355], ["H", 0.3333, 0.5, 0.3355], ["H", 0.5, 0.8333, 0.3355], ["H", 0.5, 0.3333, 0.3355], ["H", 0.6667, 0.6667, 0.3355], ["H", 0.8333, 0.0, 0.3355], ["H", 0.6667, 0.1667, 0.3355], ["H", 0.8333, 0.5, 0.3355], ["H", 0.0, 0.8333, 0.3355], ["H", 0.0, 0.3333, 0.3355], ["Si", 0.9971, 0.5003, 0.9973], ["Si", 0.1721, 0.8401, 0.9989], ["Si", 0.0006, 0.9973, 0.0008], ["Si", 0.1616, 0.3313, 0.9992], ["Si", 0.332, 0.6638, 0.0003], ["Si", 0.3315, 0.1719, 0.0004], ["Si", 0.5047, 0.501, 0.9996], ["Si", 0.6641, 0.8313, 0.0025], ["Si", 0.5012, 0.0012, 0.0024], ["Si", 0.6625, 0.3297, 0.9988], ["Si", 0.8368, 0.6694, 0.9991], ["Si", 0.8317, 0.1664, 0.0027], ["C", 0.166, 0.667, 0.0118], ["C", 0.3357, 0.005, 0.0137], ["C", 0.1637, 0.167, 0.0136], ["C", 0.3331, 0.4979, 0.0125], ["C", 0.4974, 0.8311, 0.0143], ["C", 0.5005, 0.3346, 0.0137], ["C", 0.6685, 0.6679, 0.0135], ["C", 0.8321, 0.998, 0.0145], ["C", 0.6663, 0.1674, 0.0144], ["C", 0.8314, 0.4987, 0.0121], ["C", 0.0034, 0.8335, 0.0135], ["C", 0.9988, 0.3356, 0.0131], ["Si", 0.1658, 0.6663, 0.0532], ["Si", 0.3334, 0.0011, 0.0541], ["Si", 0.1661, 0.1668, 0.054], ["Si", 0.3331, 0.4991, 0.0536], ["Si", 0.4992, 0.8324, 0.0547], ["Si", 0.5004, 0.3337, 0.0539], ["Si", 0.6671, 0.6665, 0.054], ["Si", 0.8332, 0.9992, 0.0547], ["Si", 0.6665, 0.1675, 0.0545], ["Si", 0.833, 0.4994, 0.0531], ["Si", 0.0009, 0.8331, 0.0538], ["Si", 0.0, 0.3344, 0.0538], ["C", 0.1667, 0.5, 0.0674], ["C", 0.3333, 0.8333, 0.0674], ["C", 0.1667, 1.0, 0.0674], ["C", 0.3333, 0.3333, 0.0674], ["C", 0.5, 0.6667, 0.0674], ["C", 0.5, 0.1667, 0.0674], ["C", 0.6667, 0.5, 0.0674], ["C", 0.8333, 0.8333, 0.0674], ["C", 0.6667, 1.0, 0.0674], ["C", 0.8333, 0.3333, 0.0674], ["C", 0.0, 0.6667, 0.0674], ["C", 0.0, 0.1667, 0.0674], ["Si", 0.1667, 0.5, 0.1081], ["Si", 0.3333, 0.8333, 0.1081], ["Si", 0.1667, 1.0, 0.1081], ["Si", 0.3333, 0.3333, 0.1081], ["Si", 0.5, 0.6667, 0.1081], ["Si", 0.5, 0.1667, 0.1081], ["Si", 0.6667, 0.5, 0.1081], ["Si", 0.8333, 0.8333, 0.1081], ["Si", 0.6667, 1.0, 0.1081], ["Si", 0.8333, 0.3333, 0.1081], ["Si", 0.0, 0.6667, 0.1081], ["Si", 0.0, 0.1667, 0.1081], ["C", 0.1667, 0.6667, 0.1216], ["C", 0.3333, 0.0, 0.1216], ["C", 0.1667, 0.1667, 0.1216], ["C", 0.3333, 0.5, 0.1216], ["C", 0.5, 0.8333, 0.1216], ["C", 0.5, 0.3333, 0.1216], ["C", 0.6667, 0.6667, 0.1216], ["C", 0.8333, 0.0, 0.1216], ["C", 0.6667, 0.1667, 0.1216], ["C", 0.8333, 0.5, 0.1216], ["C", 0.0, 0.8333, 0.1216], ["C", 0.0, 0.3333, 0.1216], ["Si", 0.1667, 0.6667, 0.1621], ["Si", 0.3333, 0.0, 0.1621], ["Si", 0.1667, 0.1667, 0.1621], ["Si", 0.3333, 0.5, 0.1621], ["Si", 0.5, 0.8333, 0.1621], ["Si", 0.5, 0.3333, 0.1621], ["Si", 0.6667, 0.6667, 0.1621], ["Si", 0.8333, 0.0, 0.1621], ["Si", 0.6667, 0.1667, 0.1621], ["Si", 0.8333, 0.5, 0.1621], ["Si", 0.0, 0.8333, 0.1621], ["Si", 0.0, 0.3333, 0.1621], ["C", 1.0, 0.5, 0.1755], ["C", 0.1667, 0.8333, 0.1755], ["C", 0.0, 0.0, 0.1755], ["C", 0.1667, 0.3333, 0.1755], ["C", 0.3333, 0.6667, 0.1755], ["C", 0.3333, 0.1667, 0.1755], ["C", 0.5, 0.5, 0.1755], ["C", 0.6667, 0.8333, 0.1755], ["C", 0.5, 1.0, 0.1755], ["C", 0.6667, 0.3333, 0.1755], ["C", 0.8333, 0.6667, 0.1755], ["C", 0.8333, 0.1667, 0.1755], ["Si", 1.0, 0.5, 0.2162], ["Si", 0.1667, 0.8333, 0.2162], ["Si", 0.0, 0.0, 0.2162], ["Si", 0.1667, 0.3333, 0.2162], ["Si", 0.3333, 0.6667, 0.2162], ["Si", 0.3333, 0.1667, 0.2162], ["Si", 0.5, 0.5, 0.2162], ["Si", 0.6667, 0.8333, 0.2162], ["Si", 0.5, 1.0, 0.2162], ["Si", 0.6667, 0.3333, 0.2162], ["Si", 0.8333, 0.6667, 0.2162], ["Si", 0.8333, 0.1667, 0.2162], ["C", 0.1667, 0.6667, 0.2297], ["C", 0.3333, 0.0, 0.2297], ["C", 0.1667, 0.1667, 0.2297], ["C", 0.3333, 0.5, 0.2297], ["C", 0.5, 0.8333, 0.2297], ["C", 0.5, 0.3333, 0.2297], ["C", 0.6667, 0.6667, 0.2297], ["C", 0.8333, 0.0, 0.2297], ["C", 0.6667, 0.1667, 0.2297], ["C", 0.8333, 0.5, 0.2297], ["C", 0.0, 0.8333, 0.2297], ["C", 0.0, 0.3333, 0.2297], ["H", 0.1667, 0.6667, 0.2527], ["H", 0.3333, 0.0, 0.2527], ["H", 0.1667, 0.1667, 0.2527], ["H", 0.3333, 0.5, 0.2527], ["H", 0.5, 0.8333, 0.2527], ["H", 0.5, 0.3333, 0.2527], ["H", 0.6667, 0.6667, 0.2527], ["H", 0.8333, 0.0, 0.2527], ["H", 0.6667, 0.1667, 0.2527], ["H", 0.8333, 0.5, 0.2527], ["H", 0.0, 0.8333, 0.2527], ["H", 0.0, 0.3333, 0.2527], ["O", 0.5335, 0.299, 0.7675], ["O", 0.2171, 0.7592, 0.8663], ["La", 0.3507, 0.2702, 0.7988], ["La", 0.4636, 0.3057, 0.655], ["O", 0.2404, 0.0344, 0.8951], ["La", 0.5831, 0.2378, 0.7228], ["O", 0.9966, 0.4999, 0.9617], ["O", 0.1706, 0.2648, 0.8936], ["O", 0.1137, 0.1956, 0.8063], ["O", 0.4004, 0.9887, 0.7448], ["O", 0.748, 0.458, 0.8438], ["La", 0.044, 0.1392, 0.6541], ["O", 0.1522, 0.7473, 0.7592], ["O", 0.0152, 0.499, 0.6241], ["La", 0.334, 0.8784, 0.6546], ["O", 0.8254, 0.1475, 0.9676], ["O", 0.6811, 0.8573, 0.6209], ["O", 0.6785, 0.3352, 0.6252], ["O", 0.0339, 0.5656, 0.8088], ["O", 0.9863, 0.3054, 0.6758], ["La", 0.7887, 0.9738, 0.7239], ["Al", 0.4975, 0.838, 0.9506], ["O", 0.1534, 0.3346, 0.9639], ["La", 0.9781, 0.9726, 0.7855], ["La", 0.4308, 0.115, 0.9352], ["O", 0.4398, 0.8456, 0.9163], ["O", 0.5435, 0.4923, 0.8081], ["O", 0.4275, 0.7284, 0.6826], ["Al", 0.7693, 0.9131, 0.8377], ["O", 0.797, 0.716, 0.7693], ["La", 0.3386, 0.4485, 0.9334], ["O", 0.6466, 0.3099, 0.9638], ["O", 0.5005, 0.5115, 0.6257], ["O", 0.5064, 0.9903, 0.967], ["O", 0.8209, 0.6786, 0.6241], ["La", 0.932, 0.6913, 0.7285], ["La", 0.5415, 0.0129, 0.789], ["O", 0.8392, 0.4453, 0.7451], ["O", 0.8348, 0.7243, 0.6883], ["O", 0.6849, 0.6706, 0.899], ["La", 0.8948, 0.5665, 0.6564], ["O", 0.57, 0.8347, 0.7473], ["La", 0.4529, 0.7928, 0.8664], ["Al", 0.2284, 0.9372, 0.7585], ["O", 0.753, 0.9539, 0.8012], ["O", 0.4639, 0.0974, 0.6788], ["La", 0.9096, 0.8787, 0.896], ["La", 0.729, 0.5129, 0.9302], ["La", 0.2346, 0.9573, 0.8456], ["La", 0.7498, 0.4691, 0.7915], ["La", 0.9832, 0.5566, 0.8615], ["O", 0.1788, 0.5057, 0.7633], ["La", 0.9818, 0.3633, 0.724], ["La", 0.1571, 0.7075, 0.9279], ["La", 0.5674, 0.5149, 0.8597], ["O", 0.9296, 0.9025, 0.8433], ["La", 0.6558, 0.7337, 0.6586], ["O", 0.9812, 0.9894, 0.9661], ["Al", 0.1846, 0.6462, 0.7857], ["O", 0.6592, 0.8458, 0.9652], ["O", 0.3477, 0.5295, 0.8656], ["O", 0.7391, 0.2341, 0.8057], ["O", 0.3617, 0.2322, 0.8495], ["O", 0.2989, 0.1411, 0.6239], ["O", 0.1664, 0.3293, 0.6218], ["O", 0.8406, 0.6748, 0.9646], ["O", 0.515, 0.0106, 0.6234], ["O", 0.2441, 0.0063, 0.7937], ["Al", 0.2998, 0.2149, 0.8852], ["O", 0.9493, 0.1591, 0.7541], ["O", 0.6135, 0.7391, 0.8386], ["O", 0.147, 0.821, 0.6241], ["O", 0.0145, 0.3534, 0.8521], ["O", 0.8029, 0.9865, 0.6754], ["O", 0.1354, 0.4944, 0.904], ["O", 0.195, 0.8607, 0.9642], ["O", 0.3513, 0.6744, 0.9641], ["O", 0.455, 0.3316, 0.9064], ["O", 0.5183, 0.5075, 0.9645], ["O", 0.9586, 0.6823, 0.903], ["La", 0.2215, 0.5036, 0.6578], ["La", 0.5718, 0.6997, 0.788], ["O", 0.2633, 0.3138, 0.6756], ["O", 0.6974, 0.3899, 0.6829], ["O", 0.8611, 0.1599, 0.6221], ["La", 0.7197, 0.1636, 0.6592], ["Al", 0.1678, 0.4052, 0.8741], ["Al", 0.8319, 0.9951, 0.9545], ["O", 0.7233, 0.0051, 0.8622], ["O", 0.8495, 0.0325, 0.9187], ["O", 0.4712, 0.0094, 0.8388], ["O", 0.1066, 0.6273, 0.6954], ["La", 0.9909, 0.3116, 0.7988], ["O", 0.0848, 0.947, 0.7423], ["O", 0.3373, 0.6853, 0.623], ["O", 0.3274, 0.1841, 0.9655], ["La", 0.3424, 0.7418, 0.7266], ["La", 0.9363, 0.293, 0.9272], ["La", 0.6965, 0.2045, 0.8567], ["O", 0.7403, 0.1564, 0.7151], ["O", 0.3673, 0.7565, 0.7972], ["O", 0.7795, 0.3352, 0.9006]]}, "definitions": "The barrier for holes is the channel's valence edge less the insulator's, and that for electrons is the insulator's conduction edge less the channel's. By our own rule, the glass's valence edge passes over one filled level for every 20 anions, which in oxides usually puts it 0.2 to 0.7 eV under the highest, and with nitrogen can put it further. Its conduction edge passes over up to as many empty levels that are spread over fewer than ten atoms.", "run_times": ["r²SCAN and HSE06 on the channel's crystal (8 atoms): 8 s on 16 vCPUs (Intel Xeon).", "melt, quench and vibrations of the glass with PET-MAD, 6 runs (100 atoms): 1,351 to 2,062 s each on 4 vCPUs (AMD EPYC).", "r²SCAN relaxation of the glass in the DFT code, 6 runs (100 atoms): 191 to 629 s each on 16 vCPUs (AMD EPYC, Intel Xeon).", "levels of the glass in the DFT code, once with HSE06 and twice with dielectric-dependent PBE0, 6 runs (100 atoms): 270 to 634 s each on 16 vCPUs (AMD EPYC, Intel Xeon).", "melt and quench of the insulator on the channel with PET-MAD, 10 runs (270 atoms): 834 to 1,866 s each on 16 vCPUs (AMD EPYC, Intel Xeon).", "r²SCAN relaxation of the stack in the DFT code, 10 runs (366 atoms): 255 to 472 s each on 16 vCPUs (AMD EPYC, Intel Xeon)."]}